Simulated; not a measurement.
{"formula": "CrP2O6", "space_group": "C2/c", "property": "electric field gradients and quadrupole couplings", "method": {"name": "r²SCAN+U (U = 1 eV on Cr)", "program": "dft", "known_error": "In our tests on 74 crystals, none a known magnet or with a U, 83 quadrupole couplings lay typically 10% from the measured ones, but small ones can be far off, and in four salts with nearly degenerate d orbitals Fe's Mössbauer splittings were mostly 1.6 to 3 times too large."}, "notes": ["The gradients are for atoms at rest. Vzz is the tensor's principal value of largest size. A coupling is the size of eQVzz/h, for the isotope's tabulated quadrupole moment Q (Stone, IAEA, INDC(NDS)-0833, 2021). A site's number counts its element's sites in the structure's order.", "The gradients are those of the magnetic state, whose order, uneven filling of the orbitals or slight distortion can give a site a gradient or an asymmetry that the structure's symmetry forbids. Where it makes a site's atoms differ, the largest is given. An NQR line leaves out the hyperfine field of that order, which would split it.", "The remaining notes are on the crystal's structure and ground state.", "In our tests on oxides, the gap in r²SCAN with a U missed measured ones by 0.5 eV on average, and was about as often too wide as too narrow.", "r²SCAN+U can choose the wrong magnetic order, or give one to a crystal that really has none."], "caution": "The crystal's structure or ground state is in some doubt; see the notes after the results.", "values": {"sites": {"Cr": {"Vzz_1e21_V_per_m2": 10.5, "asymmetry": 0.04, "isotope": "53Cr", "quadrupole_coupling_size_MHz": 38.1, "highest_NQR_line_MHz": 19.1}, "P": {"Vzz_1e21_V_per_m2": -7.45, "asymmetry": 0.34}, "O1": {"Vzz_1e21_V_per_m2": 9.42, "asymmetry": 0.43, "Vzz_axis": "towards a neighbouring P", "isotope": "17O", "quadrupole_coupling_size_MHz": 5.83, "highest_NQR_line_MHz": 1.69}, "O2": {"Vzz_1e21_V_per_m2": 9.22, "asymmetry": 0.13, "Vzz_axis": "towards a neighbouring P", "isotope": "17O", "quadrupole_coupling_size_MHz": 5.71, "highest_NQR_line_MHz": 1.71}, "O3": {"Vzz_1e21_V_per_m2": 14.5, "asymmetry": 0.3, "Vzz_axis": "at 21° to its shortest bond (to P)", "isotope": "17O", "quadrupole_coupling_size_MHz": 9.0, "highest_NQR_line_MHz": 2.66}}}, "structure": {"cell": {"a": 10.193, "b": 9.018, "c": 4.966, "beta": 109.51}, "sites": [["Cr", "4e", 0, 0.1118, 0.25], ["P", "8f", 0.2154, 0.4083, 0.2352], ["O", "8f", 0.1277, 0.0796, 0.658], ["O", "8f", 0.1509, 0.2598, 0.1846], ["O", "8f", 0.1558, 0.4958, 0.4508]], "relaxed_in": "r²SCAN+U (U = 1 eV on Cr)", "starting_structure": "a calculated one from the Materials Project"}, "ground_state": {"method": "r²SCAN+U", "program": "dft", "energy_above_hull_meV_per_atom": 79, "magnetic_order": "antiferromagnetic"}, "notes_on_the_results": {"notes": ["By Löwdin's projections, O1's p orbital along the axis of Vzz holds 1.56 electrons, and the two across it 1.78 each on average; O2's p orbital along the axis of Vzz holds 1.57 electrons, and the two across it 1.78 each on average; O3's p orbital along the axis of Vzz holds 1.47 electrons, and the two across it 1.81 each on average. These counts move charge from anions to cations, so they compare only between sites with like neighbours, and to about 0.03 electron. In our tests such counts followed large changes of a gradient, but not always those of about 10%.", "The remaining notes are on the crystal's structure and ground state.", "Another structure of this formula, one from the Materials Project in space group C2/c too but with its atoms arranged differently, lies 28 meV per atom below the crystal.", "The electrons with a U may settle in several states, and this is the lowest that a search found in this cell."]}, "run_times": {"this_property": ["r²SCAN+U single point with electric field gradients (18 atoms, 196 k-points, spin-polarised): 28 s on 16 vCPUs (AMD EPYC).", "r²SCAN+U single point (18 atoms, 196 k-points, spin-polarised): 41 s on 16 vCPUs (AMD EPYC).", "Together these used 18 vCPU-minutes."]}}